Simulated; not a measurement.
{"formula": "Ba(O2)2", "space_group": "P2_1/c", "property": "band gap", "method": {"name": "HSE06, without phonons or spin–orbit coupling", "program": "dft", "known_error": "We have no test on such magnets, and in our tests on 44 magnetic insulators of 3d metals HSE06 missed the measured gap by 0.7 eV on average."}, "notes": ["The least direct gap is taken within one spin.", "HSE06's band edges were sought on its k-mesh, at points where the ground state's bands lie at or near their edges, and where its own levels pointed to a narrower gap. So a place that symmetry doesn't fix is usually taken from those bands, and is only rough.", "Coordinates of k are in the reciprocal axes of the conventional cell.", "The remaining notes are on the crystal's structure and ground state.", "r²SCAN can choose the wrong magnetic order, or give one to a crystal that really has none."], "caution": "The crystal's structure or ground state is in some doubt; see the notes after the results.", "structure": {"cell": {"a": 4.229, "b": 10.236, "c": 8.099, "beta": 104.63}, "sites": [["Ba", "4e", 0.1848, 0.1618, 0.3193], ["O", "4e", 0.1315, 0.0728, 0.7303], ["O", "4e", 0.2267, 0.7081, 0.5076], ["O", "4e", 0.2945, 0.0129, 0.6326], ["O", "4e", 0.4209, 0.7122, 0.4024]], "relaxed_in": "r²SCAN", "starting_structure": "a calculated one from the Alexandria database"}, "values": {"band_gap_eV": 2.3, "gap_type": "indirect", "valence_top_at": "zone-boundary point k = (0.5, 0, 0)", "conduction_bottom_at": "near k = (0.34, 0.01, −0.63)", "least_direct_gap_eV": 2.34, "least_direct_gap_at": "near k = (0.41, 0, −0.5)", "sizes_of_the_largest_moments_within_atomic_spheres_μB": {"O": 0.34}}, "ground_state": {"method": "r²SCAN", "program": "dft", "energy_above_hull_meV_per_atom": 57, "band_gap_eV": 0.66, "magnetic_order": "ferromagnetic", "kind_of_order_is_decided_in_this_method": false}, "notes_on_the_results": {"notes": ["Both edges belong to the minority spin.", "The remaining notes are on the crystal's structure and ground state.", "Started from a learned potential's guess instead, DFT relaxes the crystal into another form, with space group P2_1/c and 16.13 Å³ per atom, which is 14 meV per atom lower, and which the energy above the hull doesn't count."]}, "run_times": {"this_property": ["HSE06 single point with band energies (20 atoms, 20 k-points, bands at 9 k-points, spin-polarised): 55 s on 16 vCPUs (AMD EPYC)."]}}